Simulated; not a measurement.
{"formula": "PbVF5", "space_group": "I4/m", "property": "effective masses", "method": {"name": "r²SCAN+U without spin–orbit coupling or phonons, as the bare bands' conductivity masses, averaged over each edge's carriers at 300 K", "program": "The DFT code and BoltzTraP2 26.3.1"}, "notes": ["A carrier's mass is the harmonic mean over directions.", "The distance to the next band is the least at one k-point, among the states within 0.1 eV of the edge.", "A density-of-states mass is that of one band with both spins which would hold as many carriers.", "Spin–orbit coupling on its heavy atoms can change the masses markedly.", "The moments are held in their order, which a real crystal may have lost at 300 K. Another order, even of nearly the same energy, can halve or double a heavy mass.", "Values are capped at 50 mₑ. A heavier mass is only rough, and the interpolation's noise can make it far too light.", "These masses can depend strongly on the U, and with the same U two codes differed by a quarter in one of our tests. Real carriers in such a crystal may hop as small polarons, which are left out.", "Coordinates of k are in the reciprocal axes of the conventional cell.", "The remaining notes are on the crystal's structure and ground state.", "In our tests on five chlorides and bromides, the gap in r²SCAN with a U was up to 1.5 eV too narrow. We have tested no fluoride, whose gap may be several eV too narrow.", "r²SCAN+U can choose the wrong magnetic order, or give one to a crystal that really has none."], "caution": "Some of these results are doubtful; see the notes after them.", "values": {"electron_mass_mₑ": 10, "electron_masses_by_direction_mₑ": {"in the ab plane": "over 50", "along c": 3.4}, "electron_density_of_states_mass_mₑ": 9.3, "effective_density_of_conduction_states_at_300_K_per_cm3": 7.1e+20, "conduction_bottom_at": "zone-boundary point k = (0.5, 0.5, 0.5)", "distance_to_the_next_conduction_band_of_its_spin_eV": 0.0, "distance_to_the_conduction_bottom_of_the_other_spin_eV": 0.64, "hole_mass_mₑ": "over 50", "hole_masses_by_direction_mₑ": {"in the ab plane": "over 50", "along c": 27}, "hole_density_of_states_mass_mₑ": 20, "effective_density_of_valence_states_at_300_K_per_cm3": 2.3e+21, "valence_top_at": "near k = (0, 0, 0.49)", "distance_to_the_next_valence_band_of_its_spin_eV": 0.0, "distance_to_the_valence_top_of_the_other_spin_eV": 0.0}, "structure": {"cell": {"a": 14.566, "c": 7.528}, "sites": [["Pb", "8h", 0.0495, 0.2228, 0], ["Pb", "8h", 0.2616, 0.4179, 0], ["V", "4c", 0, 0.5, 0], ["V", "4e", 0, 0, 0.2515], ["V", "8h", 0.1847, 0.6643, 0], ["F", "2a", 0, 0, 0], ["F", "2b", 0, 0, 0.5], ["F", "4d", 0, 0.5, 0.25], ["F", "8h", 0.0611, 0.3828, 0], ["F", "8h", 0.1288, 0.5401, 0], ["F", "8h", 0.2186, 0.2581, 0], ["F", "16i", 0.0411, 0.8752, 0.2459], ["F", "16i", 0.0961, 0.7059, 0.1751], ["F", "16i", 0.1164, 0.2349, 0.3234]], "relaxed_in": "r²SCAN+U (U = 1 eV on V)", "starting_structure": "a calculated one from the Materials Cloud three-dimensional crystals database, as copied in the data set Massive Atomic Diversity"}, "ground_state": {"method": "r²SCAN+U", "program": "dft", "energy_above_hull_meV_per_atom": 17, "magnetic_order": "ferrimagnetic", "kind_of_order_is_decided_in_this_method": false}, "notes_on_the_results": {"notes": ["Electrons, whose edge lies at the zone-boundary point k = (0.5, 0.5, 0.5): 41000 mₑ in the ab plane and 3.39 along c, with a harmonic mean of 10.2. Their density-of-states mass, that of one band with both spins which would hold as many carriers as all their valleys do, is 9.31 mₑ. Two bands of one spin meet at the edge, to within 5 meV. The other spin's edge lies about 0.64 eV higher.", "The valence band comes within 0.02 eV of its top at the zone-boundary point k = (0.5, 0.5, 0.5) too.", "Holes, whose edge lies at a point near k = (0, 0, 0.49): 1300 mₑ in the ab plane and 27.0 along c, with a harmonic mean of 78. Their band comes within 0.02 eV of that edge at the zone-boundary point k = (0.5, 0.5, 0.5), where the gap counts as direct. Their density-of-states mass, that of one band with both spins which would hold as many carriers as all their valleys do, is 20.2 mₑ. At the edge's own wavevector, the next band of its spin lies 0.01 eV lower. Among the states within 0.1 eV of the edge, that vertical distance falls to zero. The other spin's edge lies at about the same level.", "The gap of these bands, 1.04 eV, is well under HSE06's, 2.87, but HSE06 can overstate the gaps of such compounds, so either may be the nearer.", "The remaining notes are on the crystal's structure and ground state.", "The magnetic order is undecided, since the lowest states are too close to rank with confidence."], "on_the_method": {"known_error": "We have no test on magnets or on bands as narrow as its electrons' and holes', whose masses depend strongly on the functional and the U, and whose real carriers often hop as small polarons."}}, "run_times": {"this_property": ["r²SCAN+U single point with band energies, 6 runs (56 atoms, 48 k-points, spin-polarised): from 75 s (bands at 15 k-points) to 8.3 min (bands at 160 k-points) on 16 vCPUs (AMD EPYC), summing to 34 min.", "BoltzTraP2, band interpolation and Boltzmann transport (56 atoms, 14 bands, 91 irreducible k-points): 4 s on 4 vCPUs (AMD EPYC).", "Together these used 9.1 vCPU-hours."]}}